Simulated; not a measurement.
{"formula": "Sn(SO4)2", "space_group": "P2_1/c", "property": "electric field gradients and quadrupole couplings", "method": {"name": "r²SCAN", "program": "dft", "known_error": "In our tests on 74 crystals, 83 quadrupole couplings of various elements lay typically 10% from the measured ones, and within 25% four times in five, though small ones can be far off."}, "notes": ["The gradients are for atoms at rest. Vzz is the tensor's principal value of largest size. A coupling is the size of eQVzz/h, for the isotope's tabulated quadrupole moment Q (Stone, IAEA, INDC(NDS)-0833, 2021). A site's number counts its element's sites in the structure's order.", "Spin–orbit coupling is left out, which can move the gradients at and beside Sn. In our tests it moved some heavy elements' by next to nothing, and Bi's in Bi₂Se₃ by over half.", "The remaining notes are on the crystal's structure and ground state.", "The gap in r²SCAN is typically 20 to 30% too narrow, by our tests."], "structure": {"cell": {"a": 5.067, "b": 10.72, "c": 10.722, "beta": 92.04}, "sites": [["Sn", "2a", 0, 0, 0], ["Sn", "2d", 0.5, 0, 0.5], ["S", "4e", 0.0117, 0.1883, 0.4685], ["S", "4e", 0.4847, 0.0398, 0.8031], ["O", "4e", 0.0023, 0.6772, 0.163], ["O", "4e", 0.0626, 0.6867, 0.4813], ["O", "4e", 0.1665, 0.6007, 0.9633], ["O", "4e", 0.204, 0.0237, 0.8422], ["O", "4e", 0.2839, 0.161, 0.5245], ["O", "4e", 0.3442, 0.0305, 0.103], ["O", "4e", 0.4442, 0.6668, 0.7107], ["O", "4e", 0.4972, 0.5365, 0.1864]], "relaxed_in": "r²SCAN", "starting_structure": "a calculated one from the Open Quantum Materials Database"}, "values": {"sites": {"Sn1": {"Vzz_1e21_V_per_m2": -3.14, "asymmetry": 0.65}, "Sn2": {"Vzz_1e21_V_per_m2": -1.84, "asymmetry": 0.65}, "S1": {"Vzz_1e21_V_per_m2": -4.61, "asymmetry": 0.14, "isotope": "33S", "quadrupole_coupling_size_MHz": 7.74, "highest_NQR_line_MHz": 3.88}, "S2": {"Vzz_1e21_V_per_m2": -4.65, "asymmetry": 0.26, "isotope": "33S", "quadrupole_coupling_size_MHz": 7.81, "highest_NQR_line_MHz": 3.95}, "O1": {"Vzz_1e21_V_per_m2": 11.7, "asymmetry": 0.11, "Vzz_axis": "towards a neighbouring S", "isotope": "17O", "quadrupole_coupling_size_MHz": 7.27, "highest_NQR_line_MHz": 2.17}, "O2": {"Vzz_1e21_V_per_m2": 16.2, "asymmetry": 0.23, "Vzz_axis": "towards a neighbouring S", "isotope": "17O", "quadrupole_coupling_size_MHz": 10.0, "highest_NQR_line_MHz": 2.98}, "O3": {"Vzz_1e21_V_per_m2": 15.8, "asymmetry": 0.28, "Vzz_axis": "towards a neighbouring S", "isotope": "17O", "quadrupole_coupling_size_MHz": 9.8, "highest_NQR_line_MHz": 2.9}, "O4": {"Vzz_1e21_V_per_m2": 16.2, "asymmetry": 0.33, "Vzz_axis": "towards a neighbouring S", "isotope": "17O", "quadrupole_coupling_size_MHz": 10.1, "highest_NQR_line_MHz": 2.95}, "O5": {"Vzz_1e21_V_per_m2": 15.0, "asymmetry": 0.48, "Vzz_axis": "at 13° to its shortest bond (to S)", "isotope": "17O", "quadrupole_coupling_size_MHz": 9.26, "highest_NQR_line_MHz": 2.67}, "O6": {"Vzz_1e21_V_per_m2": 15.8, "asymmetry": 0.29, "Vzz_axis": "towards a neighbouring S", "isotope": "17O", "quadrupole_coupling_size_MHz": 9.78, "highest_NQR_line_MHz": 2.89}, "O7": {"Vzz_1e21_V_per_m2": 11.7, "asymmetry": 0.03, "Vzz_axis": "towards a neighbouring S", "isotope": "17O", "quadrupole_coupling_size_MHz": 7.22, "highest_NQR_line_MHz": 2.17}, "O8": {"Vzz_1e21_V_per_m2": 15.9, "asymmetry": 0.27, "Vzz_axis": "towards a neighbouring S", "isotope": "17O", "quadrupole_coupling_size_MHz": 9.84, "highest_NQR_line_MHz": 2.91}}}, "ground_state": {"method": "r²SCAN", "program": "dft", "energy_above_hull_meV_per_atom": 0, "magnetic_order": "none"}, "notes_on_the_results": {"notes": ["By Löwdin's projections, O2's p orbital along the axis of Vzz holds 1.42 electrons, and the two across it 1.81 each on average; O4's p orbital along the axis of Vzz holds 1.42 electrons, and the two across it 1.81 each on average; O8's p orbital along the axis of Vzz holds 1.42 electrons, and the two across it 1.80 each on average. These counts move charge from anions to cations, so they compare only between sites with like neighbours, and to about 0.03 electron. In our tests such counts followed large changes of a gradient, but not always those of about 10%."]}, "run_times": {"this_property": ["r²SCAN single point with electric field gradients (44 atoms, 72 k-points): 25 s on 16 vCPUs (AMD EPYC).", "r²SCAN single point (44 atoms, 72 k-points): 28 s on 16 vCPUs (AMD EPYC).", "Together these used 14 vCPU-minutes."]}}